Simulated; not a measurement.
{"formula": "Co2VGa", "space_group": "Fm-3m", "property": "relaxed structure and ground state", "method": {"name": "r²SCAN0", "program": "dft", "in_general": "The crystal is relaxed with density functional theory in a plane-wave PAW code, using r²SCAN0, a hybrid of r²SCAN with a quarter of exact exchange, with spin. DFT starts from a learned potential's guess (PET-MAD or PET-OMat) where that lies near the starting structure, and from the starting structure too where the guess goes far. A few collinear magnetic orders are tried wherever a moment survives, and the relaxation keeps the starting symmetry unless such an order lowers it. All this is at 0 K, for perfectly ordered crystals, without zero-point energy, spin–orbit coupling, a Hubbard U or long-range dispersion forces. Here r²SCAN relaxes each crystal first and searches its magnetic orders. r²SCAN0 then relaxes it again on a coarser k-mesh, and its energy is corrected to the usual mesh by the change that r²SCAN shows between the two. In HSE06, where we tested it, that leaves an error of about 2 meV per atom in an insulator, and up to 20 in a metal. Where both functionals give a crystal no moments and a gap of over 0.15 eV, and r²SCAN shows that the coarser mesh displaces its structure, that is corrected in the same way.", "caveats": ["The hcp Co that was compared keeps the crystal's symmetry. In our tests in HSE06, a state of its d orbitals with lower symmetry lay up to 0.11 eV per atom below that, though still above fcc Co."]}, "notes": ["r²SCAN0 began from r²SCAN's result, and ran on a coarser k-mesh. Its energy is corrected to the usual mesh by the change that r²SCAN shows between the two, which in a metal leaves it uncertain by 5 to 20 meV per atom.", "The hcp Co that was compared keeps the crystal's symmetry. In our tests in HSE06, a state of its d orbitals with lower symmetry lay up to 0.11 eV per atom below that, though still above fcc Co."], "caution": "Some of these results are doubtful; see the notes after them.", "structure": {"cell": {"a": 5.852}, "sites": [["Co", "8c", 0.25, 0.25, 0.25], ["V", "4a", 0, 0, 0], ["Ga", "4b", 0.5, 0.5, 0.5]], "relaxed_in": "r²SCAN0", "starting_structure": "a measured one from the Crystallography Open Database", "before_relaxation": {"space_group": "Fm-3m", "cell": {"a": 5.782}, "sites": [["Co", "8c", 0.25, 0.25, 0.25], ["V", "4a", 0, 0, 0], ["Ga", "4b", 0.5, 0.5, 0.5]]}}, "values": {"volume_Å3_per_atom": 12.53, "density_g_per_cm3": 7.9, "formation_energy_eV_per_atom": -0.377, "band_gap_eV": 0.0, "magnetic_order": "ferrimagnetic", "net_spin_moment_μB_per_formula_unit": 1.13, "largest_atomic_spin_moment_μB": 1.86}, "measured": ["Measured at an unlisted temperature: a = 5.782 Å (Dopovidi Akademii Nauk Ukrains'koi RSR, page 1329, 1962; COD 1524871). The relaxed volume is 3.7% larger."], "notes_on_the_results": {"notes": ["Relaxed Co₂VGa: space group Fm-3m, 4 atoms in the primitive cell, 12.53 Å³ per atom, 7.90 g/cm³", "Neighbours: Co has 4 V at 2.53 Å, 4 Ga at 2.53 Å and 6 Co at 2.93 Å. V has 8 Co at 2.53 Å and 6 Ga at 2.93 Å. Ga has 8 Co at 2.53 Å and 6 V at 2.93 Å.", "Formation energy: −0.377 eV per atom, from hcp Co (space group P6_3/mmc, antiferromagnetic in the lowest state that our search found in r²SCAN0, unlike the real metal), bcc V (space group Im-3m, ferromagnetic in the lowest state that our search found in r²SCAN0, unlike the real metal) and α-Ga (space group Cmce).", "Magnetism: ferrimagnetic, with a net moment of 1.13 μB per formula unit (μ₀M = 0.262 T). Spins are opposed in half of the Co–V pairs at 2.53 Å and in 1/3 of the Co–Co pairs at 2.93 Å. The moments within atomic spheres, whose radii are about 0.4 of each atom's shortest bond and so grow with it, are Co 1.76 and −1.86; V 1.25; Ga −0.05 μB. r²SCAN puts a state with other moments lower, but this is the lowest that r²SCAN0 reached. In r²SCAN itself, the best order with opposed spins lies 94 meV per Co above parallel spins.", "The d or f electrons can settle in several states. Started with a U on them, they end 24 meV per atom lower than from the usual start, before r²SCAN0 moves any atom, and that state is given. The U itself isn't in the result. In a magnetic alloy or element, r²SCAN0 has several states of the d orbitals, and one of lower symmetry may lie below this one. In our tests in HSE06 one did in four of eight such metals, by 0.04 to 0.21 eV per atom.", "This state strains the crystal by up to 2.4% and shifts atoms by up to 0.04 Å, which is averaged out in the structure above.", "r²SCAN had relaxed the crystal to 11.69 Å³ per atom.", "Band gap (r²SCAN0): none, so it is a metal."], "on_the_method": {"caveats": ["The U itself isn't in the result. In a magnetic alloy or element, r²SCAN0 has several states of the d orbitals, and one of lower symmetry may lie below this one. In our tests in HSE06 one did in four of eight such metals, by 0.04 to 0.21 eV per atom."]}}, "run_times": {"this_calculation": ["r²SCAN single point, 17 runs: from 5 s (4 atoms, 6×6×6 k-mesh, spin-polarised) to 2.1 min (8 atoms, 864 k-points, spin-polarised) on 4 vCPUs (Intel Xeon), summing to 7.5 min.", "r²SCAN single point (16 atoms, 432 k-points, spin-polarised): 21 s on 16 vCPUs (Intel Xeon).", "r²SCAN relaxation (4 atoms, 9×9×9 k-mesh, spin-polarised, 5 steps): 13 s on 4 vCPUs (Intel Xeon).", "r²SCAN relaxation, 6 runs (spin-polarised): from 9 s (4 atoms, 17×17×17 k-mesh, 4 steps) to 29 s (16 atoms, 432 k-points, 5 steps) on 16 vCPUs, summing to 1.7 min.", "r²SCAN single point (4 atoms, 9×9×9 k-mesh, spin-polarised, light settings): 11 s on 4 vCPUs (Intel Xeon).", "r²SCAN0 single point, 6 runs (spin-polarised): from 96 s (4 atoms, 8×8×8 k-mesh) to 13 min (8 atoms, 256 k-points) on 16 vCPUs, summing to 27 min.", "r²SCAN0 relaxation, 3 runs (spin-polarised): from 7.5 min (4 atoms, 8×8×8 k-mesh, 8 steps) to 23 min (8 atoms, 256 k-points, 7 steps) on 16 vCPUs (Intel Xeon), summing to 39 min.", "Together these used 19 vCPU-hours."]}}